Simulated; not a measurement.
{"formula": "KMgInBr6", "space_group": "P-31c", "property": "Bader charges", "method": {"name": "r²SCAN+rVV10, with Bader's analysis of the density", "program": "our DFT code", "known_error": "In our tests on over 100 crystals, our DFT code's and VASP's mean charges of an element differed by 0.01 e in the median, and by about 0.3 e at most, in perchlorates, where our DFT code's match a calculation with all the electrons."}, "notes": ["A Bader charge is not an oxidation state: in a salt it's usually smaller, and in an alloy it also counts how the atoms share the space.", "Our own script averages the atoms' charges, and gives any maximum of the density on a bond between two like atoms of a non-metal or metalloid to those atoms.", "The remaining notes are on the crystal's structure and ground state.", "The gap of a halide in r²SCAN+rVV10 is typically 25 to 35% too narrow, by our tests."], "structure": {"cell": {"a": 6.906, "c": 14.037}, "sites": [["K", "2b", 0, 0, 0], ["Mg", "2c", "1/3", "2/3", 0.25], ["In", "2d", "2/3", "1/3", 0.25], ["Br", "12i", 0.0018, 0.3698, 0.1399]], "relaxed_in": "r²SCAN+rVV10", "starting_structure": "a calculated one from the Alexandria database"}, "values": {"mean_charges_e": {"K": 0.86, "Mg": 1.72, "In": 1.55, "Br": -0.69}, "mean_basin_volumes_Å3": {"K": 22.0, "Mg": 5.9, "In": 15.1, "Br": 40.3}}, "ground_state": {"method": "r²SCAN+rVV10", "program": "our DFT code", "energy_above_hull_meV_per_atom": 15, "magnetic_order": "none"}, "run_times": {"this_property": ["Our DFT code, r²SCAN+rVV10 single point with Bader charges (18 atoms, 75 k-points): 15 s on 16 vCPUs (Intel Xeon)."]}}